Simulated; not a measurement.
{"material": "amorphous Al₄₅Si₃₀Y₂₅ oxide", "nominal_atomic_percent": {"Al": 16.98, "O": 62.26, "Si": 11.32, "Y": 9.43}, "how_its_cells_were_made": "The learned potential PET-MAD-S 1.6 cooled 6 melts of about 98 atoms (starting temperature 3700 to 4200 K) at 82 to 93 K/ps, with its pressure corrected to DFT's, to 45% of their starting temperature, and then to 300 K in a few ps. VASP, in r²SCAN+rVV10 without spin, then relaxed each glass's atoms and volume at 0 K. Springs kept the hot anions from pairing. So fast a quench leaves more disorder than a real glass has, and the composition may really crystallise or unmix.", "cell": "Number 4 of 6. One cell's values scatter about the glass's.", "atoms_in_the_cell": {"Al": 17, "O": 63, "Si": 12, "Y": 9}, "structure": {"method": "A learned potential's quench, last relaxed in r²SCAN+rVV10 by our DFT code.", "cubic_cell_side_angstrom": 10.771, "positions_angstrom": {"Al": [[4.65, 10.18, 2.06], [6.79, 2.18, 1.9], [1.92, 4.2, 3.21], [0.75, 8.28, 9.87], [6.92, 8.75, 0.8], [1.18, 8.57, 6.76], [5.29, 1.68, 4.17], [4.14, 8.98, 5.03], [4.95, 2.07, 8.46], [9.75, 2.49, 1.59], [1.28, 1.3, 3.11], [4.64, 6.13, 5.79], [4.59, 7.31, 2.72], [0.43, 0.6, 6.03], [1.72, 0.38, 8.42], [9.12, 2.21, 4.3], [1.67, 4.93, 5.83]], "O": [[5.7, 3.2, 3.17], [6.5, 1.15, 5.37], [4.25, 2.8, 9.93], [2.89, 7.21, 2.4], [8.11, 3.37, 5.14], [1.81, 1.4, 6.88], [6.44, 3.2, 8.12], [2.15, 2.62, 2.39], [1.89, 9.77, 9.67], [9.73, 3.02, 8.3], [1.31, 10.69, 1.94], [5.55, 0.82, 2.65], [4.05, 2.7, 7.11], [5.41, 8.52, 1.7], [2.64, 8.81, 5.81], [9.87, 0.91, 0.9], [3.08, 5.71, 6.49], [7.08, 9.65, 10.07], [5.2, 6.89, 7.32], [3.74, 9.6, 3.44], [3.98, 4.2, 1.17], [5.5, 9.57, 5.94], [7.88, 7.3, 0.56], [5.94, 4.96, 5.49], [7.51, 7.4, 8.69], [10.34, 3.2, 0.05], [7.7, 10.3, 7.03], [10.05, 7.18, 9.55], [0.24, 5.41, 6.68], [0.98, 5.28, 4.23], [10.54, 2.37, 3.2], [0.37, 7.35, 2.46], [6.19, 0.77, 8.72], [8.26, 5.67, 6.36], [4.7, 7.36, 4.51], [7.65, 9.8, 1.86], [1.47, 5.01, 1.62], [8.38, 5.29, 9.86], [1.75, 7.16, 0.06], [8.31, 3.27, 2.09], [1.16, 0.28, 4.51], [8.16, 1.14, 3.25], [0.59, 10.16, 7.34], [4.27, 8.66, 9.32], [5.06, 5.37, 9.73], [0.15, 8.22, 5.38], [1.87, 4.72, 9.33], [8.1, 5.63, 3.76], [8.77, 1.01, 9.33], [10.5, 9.23, 0.22], [6.35, 3.73, 0.68], [2.03, 3.3, 5.3], [3.57, 4.72, 3.69], [1.41, 7.66, 8.23], [9.67, 1.36, 5.74], [0.83, 1.51, 9.48], [7.75, 9.63, 4.47], [7.02, 1.28, 0.47], [9.94, 9.9, 2.87], [5.57, 5.81, 2.37], [3.98, 10.53, 0.51], [3.73, 1.44, 4.84], [3.55, 0.48, 8.74]], "Si": [[8.5, 6.92, 9.85], [6.91, 10.36, 5.65], [7.28, 0.5, 9.92], [1.56, 6.66, 1.6], [10.07, 2.06, 9.58], [10.6, 10.31, 1.35], [2.97, 2.21, 6.04], [3.51, 10.0, 9.85], [5.01, 4.04, 10.64], [8.38, 10.3, 3.14], [7.52, 4.9, 5.12], [4.72, 4.43, 2.64]], "Y": [[3.24, 6.48, 8.72], [10.01, 6.38, 4.91], [10.6, 5.08, 8.72], [1.43, 8.94, 3.65], [6.1, 8.91, 8.09], [2.06, 3.26, 0.11], [7.66, 5.28, 1.57], [7.97, 1.9, 7.24], [6.7, 5.35, 8.05]]}}, "density": {"method": "The volume that VASP's r²SCAN+rVV10 gave after the learned potential's quench.", "known_error": "It was 4% from the measured density (root mean square) in 45 oxide glasses and dense films.", "g_per_cm3": 3.46}, "thermal_conductivity": {"method": "Calculated by the harmonic theory of Allen and Feldman, in r²SCAN+rVV10 without spin, by our plane-wave PAW DFT code. That relaxed the cell's atoms again at its volume, to 0.003 eV/Å, and found its force constants by perturbation theory, at 500 eV and Γ. They were interpolated to 4×4×4 wavevectors, with the long-ranged forces of the Born charges. A mode's diffusivity sums its couplings to the others by the heat flux, and we gave that sum's delta function a Gaussian's standard deviation of 1.4 meV, which is four spacings of the lower half of the modes. The modes have Bose–Einstein statistics, and the structure is frozen at every temperature. Anharmonicity, the long free paths of sound waves, any electrons' heat and a film's interfaces are left out.", "known_error": "It usually reads low, and it failed its check on films. For about 55 bulk oxide glasses at room temperature, it gave a median 0.8 of the measured value, and 0.65 to 1.1 for eight in ten. About a quarter of those were measured as diffusivities, which we multiplied by our own heat capacities. For 19 oxide and nitride films the median was 0.8 too, but that range was 0.5 to 1.6, and it predicted the changes between one laboratory's films no better than assuming none. In–Zn and In–Ga–Zn oxides read 0.45 to 0.75, and no oxide of Hf or Zr could be checked. Other temperatures are nearly unchecked, and the cold values can be much lower still, as Si₃N₄'s was at 100 K.", "at_300_k_w_per_m_k": 0.973, "along_x_y_and_z_at_300_k_w_per_m_k": [0.983, 0.909, 1.03], "by_temperature_w_per_m_k": {"100 K": 0.459, "150 K": 0.658, "200 K": 0.799, "250 K": 0.9, "300 K": 0.973, "400 K": 1.07, "500 K": 1.12, "600 K": 1.16}}, "dielectric_response": {"method": "Perturbation theory in r²SCAN+rVV10 by our DFT code, on a shifted 2×2×2 mesh, with the ions' part from the harmonic modes at Γ. One soft mode can dominate that part in a cell.", "known_error": "These weren't themselves checked against measurements. In 356 oxide cells both constants were a median 2% above those of a method in VASP, whose static constant erred by about 25% against measured oxides. That one was 1.6 to 1.8 times too high for five of nine films with much La or Zr, and only 0.4 to 0.6 of the four highest measured constants, those of Nb₂O₅, SrTa₂O₆, LaLuO₃ and a bismuth borate.", "electronic_dielectric_constant": 2.88, "static_dielectric_constant": 10.2, "mean_born_charges_e": {"Al": 2.78, "O": -1.86, "Si": 3.12, "Y": 3.6}}, "run_times": ["r²SCAN+rVV10 relaxation, perturbation theory with a field and Allen–Feldman sums in our DFT code (101 atoms): 393 s on 16 vCPUs (AMD EPYC)."]}